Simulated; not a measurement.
{"formula": "BaZnGeO4", "space_group": "P6_3", "property": "elastic stiffness", "method": {"name": "r²SCAN, from the stresses under strains of about 1% with the atoms relaxed, at 0 K", "program": "dft", "known_error": "In our tests of r²SCAN on semiconductors and insulators without moments, the bulk modulus was typically 6% from the measured one (167 crystals), and the shear modulus 4%, mostly too high (57)."}, "notes": ["The constants are the independent ones, in Voigt's notation, with x along a and y in the plane of a and b.", "The first three moduli are a polycrystal's, as Hill's means of Reuss's and Voigt's bounds, and they give the sound speeds and the Debye temperature. The hydrostatic bulk modulus is a single crystal's, in the limit of zero pressure. The minimum conductivity is Cahill's estimate of what vibrations alone would carry in the same solid fully disordered, at high temperature, and isn't the crystal's.", "An elastically stable crystal can still have unstable vibrations.", "The remaining notes are on the crystal's structure and ground state.", "The gap in r²SCAN is typically 20 to 30% too narrow, by our tests."], "structure": {"cell": {"a": 9.326, "c": 8.85}, "sites": [["Ba", "2a", 0, 0, 0.0021], ["Ba", "2b", "1/3", "2/3", 0], ["Ba", "2b", "1/3", "2/3", 0.471], ["Zn", "6c", 0.0082, 0.3407, 0.1773], ["Ge", "6c", 0.0138, 0.3308, 0.7798], ["O", "6c", 0.0869, 0.3628, 0.9665], ["O", "6c", 0.1018, 0.5701, 0.2427], ["O", "6c", 0.1093, 0.8843, 0.2587], ["O", "6c", 0.1909, 0.4189, 0.6648]], "relaxed_in": "r²SCAN", "starting_structure": "a calculated one from the Alexandria database"}, "values": {"bulk_modulus_GPa": 77.1, "shear_modulus_GPa": 29.6, "young_modulus_GPa": 78.8, "poisson_ratio": 0.33, "elastically_stable": true, "elastic_constants_GPa": {"C11": 119, "C12": 71.3, "C13": 51.1, "C33": 112, "C44": 33.7}, "density_g_per_cm3": 5.07, "hydrostatic_bulk_modulus_GPa": 76.7, "bulk_modulus_bounds_GPa": [76.7, 77.5], "shear_modulus_bounds_GPa": [29.2, 30.1], "universal_anisotropy_index": 0.17, "bulk_over_shear_modulus": 2.6, "young_moduli_along_x_y_z_GPa": [72.1, 72.1, 84.6], "linear_compressibilities_along_x_y_z_per_TPa": [3.77, 3.77, 5.48], "longitudinal_sound_speed_km_per_s": 4.8, "transverse_sound_speed_km_per_s": 2.42, "mean_sound_speed_km_per_s": 2.71, "debye_temperature_K": 321, "minimum_lattice_thermal_conductivity_W_per_m_K": 0.85}, "ground_state": {"method": "r²SCAN", "program": "dft", "energy_above_hull_meV_per_atom": 17, "magnetic_order": "none"}, "run_times": {"this_property": ["r²SCAN relaxation in a fixed cell for the elastic constants, 5 runs (42 atoms, 4×4×4 k-mesh): from 31 s (3 steps) to 3.0 min (5 steps) on 16 vCPUs, summing to 6.3 min."]}}